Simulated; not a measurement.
{"formula": "LaRh", "space_group": "Cmcm", "property": "relaxed structure and ground state", "method": {"name": "PBE", "program": "VASP 6.6.1", "in_general": "The crystal is relaxed with density functional theory in VASP, a plane-wave PAW code, using PBE, a GGA functional, with spin. DFT starts from a learned potential's guess (PET-MAD or PET-OMat) where that lies near the starting structure, and from the starting structure too where the guess goes far. A few collinear magnetic orders are tried wherever a moment survives, and the relaxation keeps the starting symmetry unless such an order lowers it. All this is at 0 K, for perfectly ordered crystals, without zero-point energy, spin–orbit coupling, a Hubbard U or long-range dispersion forces. VASP gives the energies, forces and stresses, and our own optimiser moves the atoms and the cell, with the stress corrected for the finite cutoff."}, "values": {"volume_Å3_per_atom": 23.91, "density_g_per_cm3": 8.4, "formation_energy_eV_per_atom": -0.712, "band_gap_eV": 0.0, "magnetic_order": "none"}, "structure": {"cell": {"a": 3.994, "b": 11.41, "c": 4.197}, "sites": [["La", "4c", 0, 0.1388, 0.25], ["Rh", "4c", 0, 0.4116, 0.25]], "relaxed_in": "PBE", "starting_structure": "a calculated one from the Materials Project", "before_relaxation": {"space_group": "Cmcm", "cell": {"a": 3.965, "b": 11.485, "c": 4.148}, "sites": [["La", "4c", 0, 0.1386, 0.25], ["Rh", "4c", 0, 0.4116, 0.25]]}}, "notes_on_the_results": {"notes": ["Relaxed LaRh: space group Cmcm, 4 atoms in the primitive cell, 23.91 Å³ per atom, 8.40 g/cm³", "Neighbours: La has 7 Rh (4 at 2.95, 1 at 3.11 and 2 at 3.27 Å) and 8 La (2 at 3.80, 4 at 3.85 and 2 at 3.99 Å). Rh has 2 Rh at 2.91 Å and 7 La (4 at 2.95, 1 at 3.11 and 2 at 3.27 Å).", "Formation energy: −0.712 eV per atom, from double hcp La (space group P6_3/mmc) and fcc Rh (space group Fm-3m).", "Magnetism: no moments. No lower state came from starting with parallel spins.", "Band gap (PBE): none, so it is a metal. The density of states at the Fermi level, averaged over about 0.1 eV, is 0.38 per eV per atom."]}, "run_times": {"this_calculation": ["VASP, PBE single point, 3 runs (4 atoms, light settings): from 25 s (240 k-points) to 41 s (240 k-points, spin-polarised) on 16 vCPUs (AMD EPYC), summing to 93 s.", "The learned potential PET-OMat, finite-difference Hessian to precondition DFT's relaxation, 2 runs (4 atoms): 9 to 11 s each on 4 vCPUs (Intel Xeon).", "VASP, PBE relaxation, 2 runs (4 atoms, 3 steps): 63 s (200 k-points) and 3.4 min (1,200 k-points) on 16 vCPUs (AMD EPYC).", "VASP, PBE single point with band energies (4 atoms, 480 k-points, bands at 238 k-points): 2.0 min on 16 vCPUs (AMD EPYC).", "Together these used 2.2 vCPU-hours."]}}